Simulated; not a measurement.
{"formula": "C4H7O2N", "space_group": "P2_1", "property": "Bader charges", "method": {"name": "r²SCAN+rVV10, with Bader's analysis of the density", "program": "our DFT code", "known_error": "In our tests on over 100 crystals, our DFT code's and VASP's mean charges of an element differed by 0.01 e in the median, and by about 0.3 e at most, in perchlorates, where our DFT code's match a calculation with all the electrons."}, "notes": ["Sites are numbered by element in the order of the structure's list, and are given only where an element's atoms differ by 0.05 e or more.", "A Bader charge is not an oxidation state: in a salt it's usually smaller, and in an alloy it also counts how the atoms share the space.", "Our own script averages the atoms' charges, and gives any maximum of the density on a bond between two like atoms of a non-metal or metalloid to those atoms.", "The remaining notes are on the crystal's structure and ground state.", "In a crystal of molecules, the gap in r²SCAN+rVV10 was typically 35 to 45% narrower than by G₀W₀ in our tests."], "values": {"mean_charges_e": {"C": 0.55, "H": 0.21, "O": -1.29, "N": -1.13}, "charges_of_unlike_sites_e": {"C1": 0.24, "C2": 0.23, "C3": 0.0, "C4": 1.74, "H1": 0.1, "H2": 0.09, "H3": 0.06, "H4": 0.52, "H5": 0.11, "H6": 0.09, "H7": 0.53}, "mean_basin_volumes_Å3": {"C": 8.0, "H": 5.0, "O": 17.5, "N": 12.1}}, "structure": {"cell": {"a": 5.675, "b": 7.005, "c": 6.438, "beta": 117.05}, "sites": [["C", "2a", 0.1578, 0.0244, 0.2355], ["C", "2a", 0.1152, 0.3807, 0.6701], ["C", "2a", 0.1412, 0.5415, 0.8432], ["C", "2a", 0.3301, 0.5, 0.096], ["H", "2a", 0.1514, 0.4191, 0.5231], ["H", "2a", 0.2025, 0.679, 0.8038], ["H", "2a", 0.2779, 0.1466, 0.3287], ["H", "2a", 0.2281, 0.736, 0.3577], ["H", "2a", 0.2133, 0.9759, 0.1028], ["H", "2a", 0.2168, 0.2484, 0.7511], ["H", "2a", 0.2959, 0.8992, 0.581], ["O", "2a", 0.2542, 0.527, 0.2497], ["O", "2a", 0.4428, 0.9426, 0.8638], ["N", "2a", 0.1776, 0.8669, 0.4029]], "relaxed_in": "r²SCAN+rVV10", "starting_structure": "a measured one from the Crystallography Open Database"}, "ground_state": {"method": "r²SCAN+rVV10", "program": "our DFT code", "energy_above_hull_meV_per_atom": 192, "magnetic_order": "none"}, "notes_on_the_results": {"notes": ["The remaining notes are on the crystal's structure and ground state.", "Its volume ends 7% smaller and its cell's b ends 11% shorter than in the measured structure from which it began. The calculation leaves out thermal and zero-point expansion."]}, "run_times": {"this_property": ["Our DFT code, r²SCAN+rVV10 single point with Bader charges (28 atoms, 180 k-points): 15 s on 16 vCPUs (AMD EPYC)."]}}